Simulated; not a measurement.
{"formula": "CsSiH5", "space_group": "Imma", "property": "electric field gradients and quadrupole couplings", "method": {"name": "r²SCAN", "program": "dft", "known_error": "In our tests on 74 crystals, 83 quadrupole couplings of various elements lay typically 10% from the measured ones, and within 25% four times in five, though small ones can be far off."}, "notes": ["The gradients are for atoms at rest. Vzz is the tensor's principal value of largest size. A coupling is the size of eQVzz/h, for the isotope's tabulated quadrupole moment Q (Stone, IAEA, INDC(NDS)-0833, 2021). A site's number counts its element's sites in the structure's order.", "Our tests had no ²H.", "The remaining notes are on the crystal's structure and ground state.", "The gap in r²SCAN is typically 20 to 30% too narrow, by our tests."], "structure": {"cell": {"a": 5.283, "b": 10.068, "c": 7.841}, "sites": [["Cs", "4a", 0, 0, 0], ["Si", "4e", 0, 0.25, 0.4045], ["H", "4c", 0.25, 0.25, 0.25], ["H", "8h", 0, 0.0983, 0.3736], ["H", "8i", 0.2154, 0.25, 0.5375]], "relaxed_in": "r²SCAN", "starting_structure": "a calculated one from the Alexandria database"}, "values": {"sites": {"Cs": {"Vzz_1e21_V_per_m2": 8.62, "asymmetry": 0.37, "Vzz_axis": "at 75° to the line to its nearest atom, an H", "isotope": "133Cs", "quadrupole_coupling_size_MHz": 0.715, "highest_NQR_line_MHz": 0.151}, "Si": {"Vzz_1e21_V_per_m2": -2.3, "asymmetry": 0.74}, "H1": {"Vzz_1e21_V_per_m2": 0.96, "asymmetry": 0.04, "isotope": "2H", "quadrupole_coupling_size_MHz": 0.066, "highest_NQR_line_MHz": 0.05}, "H2": {"Vzz_1e21_V_per_m2": 1.1, "asymmetry": 0.06, "isotope": "2H", "quadrupole_coupling_size_MHz": 0.076, "highest_NQR_line_MHz": 0.058}, "H3": {"Vzz_1e21_V_per_m2": 1.11, "asymmetry": 0.11, "isotope": "2H", "quadrupole_coupling_size_MHz": 0.077, "highest_NQR_line_MHz": 0.06}}}, "ground_state": {"method": "r²SCAN", "program": "dft", "energy_above_hull_meV_per_atom": 45, "magnetic_order": "none"}, "run_times": {"this_property": ["r²SCAN single point with electric field gradients (14 atoms, 192 k-points): 8 s on 4 vCPUs (Intel Xeon)."]}}